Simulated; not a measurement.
{"formula": "YScW4", "space_group": "F-43m", "property": "electric field gradients and quadrupole couplings", "method": {"name": "r²SCAN", "program": "dft", "known_error": "In our tests on 74 crystals, 83 quadrupole couplings of various elements lay typically 10% from the measured ones, and within 25% four times in five, though small ones can be far off."}, "notes": ["The gradients are for atoms at rest. Vzz is the tensor's principal value of largest size.", "Spin–orbit coupling is left out, which can move the gradients at and beside W. In our tests it moved some heavy elements' by next to nothing, and Bi's in Bi₂Se₃ by over half.", "We haven't compared a gradient at W with measurement, so the known error doesn't cover it."], "structure": {"cell": {"a": 7.719}, "sites": [["Y", "4a", 0, 0, 0], ["Sc", "4c", 0.25, 0.25, 0.25], ["W", "16e", 0.6251, 0.6251, 0.6251]], "relaxed_in": "r²SCAN", "starting_structure": "a calculated one from the Alexandria database"}, "values": {"sites": {"Y": {"Vzz_1e21_V_per_m2": 0.0}, "Sc": {"Vzz_1e21_V_per_m2": 0.0}, "W": {"Vzz_1e21_V_per_m2": -22.3, "asymmetry": 0.0, "Vzz_axis": "along ⟨111⟩"}}}, "ground_state": {"method": "r²SCAN", "program": "dft", "energy_above_hull_meV_per_atom": 161, "magnetic_order": "none"}, "notes_on_the_results": {"notes": ["Among the atoms of W, Vzz lies along 4 different directions.", "By Löwdin's projections, W's d orbitals hold 5.10 electrons, and dxy + dx²−y² − (dxz + dyz)/2 − dz² is −0.05, with z along the axis of Vzz. These counts move charge from anions to cations, so they compare only between sites with like neighbours, and to about 0.03 electron. A positive imbalance makes Vzz more positive, but uneven p orbitals, which aren't counted, often outweigh it."]}, "run_times": {"this_property": ["r²SCAN single point with electric field gradients, 2 runs (6 atoms): 21 s (12×12×12 k-mesh) and 24 s (15×15×15 k-mesh) on 4 vCPUs (Intel Xeon).", "r²SCAN single point (6 atoms, 9×9×9 k-mesh): 14 s on 4 vCPUs (Intel Xeon).", "Together these used 3.9 vCPU-minutes."]}}